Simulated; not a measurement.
{"formula": "NaCaMgCrSi4O12", "space_group": "C2", "property": "refractive index and optical absorption", "method": {"name": "r²SCAN+U by independent particles, moved to HSE06's gap, without excitons, local fields, phonons or spin–orbit coupling", "program": "dft", "known_error": "We have no test on magnets, and in our tests on 54 other crystals with direct gaps over 1.2 eV, it missed the refractive index measured below the gap by 3% on average."}, "notes": ["In a magnet one shift for all transitions is crude, and those within an ion's own shell, which colour many such crystals, are missing.", "The onsets share the error of HSE06's gap. In our tests on 44 magnetic insulators of 3d metals, HSE06 missed the measured gap, mostly an edge of absorption, by 0.7 eV on average, and was usually too wide.", "The remaining notes are on the crystal's structure and ground state.", "In our tests on oxides, the gap in r²SCAN with a U missed measured ones by 0.5 eV on average, and was about as often too wide as too narrow.", "r²SCAN+U can choose the wrong magnetic order, or give one to a crystal that really has none."], "caution": "The crystal's structure or ground state is in some doubt; see the notes after the results.", "structure": {"cell": {"a": 9.661, "b": 8.807, "c": 5.269, "beta": 106.7}, "sites": [["Na", "2a", 0, 0.0006, 0], ["Ca", "2b", 0, 0.6016, 0.5], ["Mg", "2a", 0, 0.3891, 0], ["Cr", "2b", 0, 0.2054, 0.5], ["Si", "4c", 0.2093, 0.8916, 0.5144], ["Si", "4c", 0.2117, 0.7065, 0.022], ["O", "4c", 0.1142, 0.2158, 0.8787], ["O", "4c", 0.1155, 0.3814, 0.4013], ["O", "4c", 0.1383, 0.5462, 0.9343], ["O", "4c", 0.1395, 0.0556, 0.4402], ["O", "4c", 0.1446, 0.7822, 0.2498], ["O", "4c", 0.1513, 0.8115, 0.7475]], "relaxed_in": "r²SCAN+U (U = 1 eV on Cr)", "starting_structure": "a calculated one from the Materials Project"}, "values": {"refractive_index_at_long_wavelengths": 1.68, "electronic_permittivity": 2.83, "refractive_index_at_589_nm": 1.7, "refractive_index_at_589_nm_by_polarisation": {"at 29° from c": 1.68, "along b": 1.7, "at 46° from a": 1.71}, "birefringence_at_long_wavelengths": 0.031, "birefringence_at_589_nm": 0.033, "abbe_number": 64, "onset_of_direct_absorption_at_1_per_μm_eV": 5.32, "onset_above_band_gap_eV": 0.19, "onset_of_direct_absorption_at_10_per_μm_eV": 7.06, "direct_absorption_at_589_nm_per_μm": 0, "efficiency_of_an_ideal_solar_cell_0.5_μm_thick_by_direct_absorption_percent": 0.0}, "ground_state": {"method": "r²SCAN+U", "program": "dft", "energy_above_hull_meV_per_atom": 0, "magnetic_order": "ferromagnetic", "kind_of_order_is_decided_in_this_method": false}, "notes_on_the_results": {"notes": ["Every transition is moved up by 1.58 eV, which makes the least direct gap 5.14 eV, as in HSE06. That is also its band gap, to within 0.02 eV.", "The transition across r²SCAN+U's least direct gap, at Γ, is forbidden or nearly so: its Kane energy 2|p|²/m is under 0.01 eV. The first transition at that point whose mean Kane energy is 1 eV or more lies 2.49 eV higher.", "Some polarisation reaches 1 per μm at 5.28 eV, and at 5.60 eV all of them do, a spread of 0.32 eV. The first polarisation lies along a and the last along c, 72° apart.", "The remaining notes are on the crystal's structure and ground state.", "The magnetic order is undecided, since the lowest states are too close to rank with confidence.", "The gap depends on the order: in r²SCAN+U and on the same k-points, another state, with opposed spins and no net moment, has a gap that is 0.06 eV wider."]}, "run_times": {"this_property": ["HSE06 single point with band energies (20 atoms, 30 k-points, bands at 8 k-points, spin-polarised): 63 s on 16 vCPUs (Intel Xeon).", "r²SCAN+U single point with independent-particle optics (20 atoms, 196 k-points, 128 bands, k·p interpolation between the k-points, spin-polarised): 1.8 min on 16 vCPUs (Intel Xeon).", "r²SCAN+U single point with independent-particle optics (20 atoms, 196 k-points, 1 k-point for the optics, 42 empty bands, spin-polarised): 86 s on 16 vCPUs (Intel Xeon).", "Together these used 69 vCPU-minutes."]}}